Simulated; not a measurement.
{"formula": "Rb2LaAcSe4", "space_group": "P2/m", "property": "Bader charges", "method": {"name": "r²SCAN+rVV10, with Bader's analysis of the density", "program": "our DFT code", "known_error": "In our tests on over 100 crystals, our DFT code's and VASP's mean charges of an element differed by 0.01 e in the median, and by about 0.3 e at most, in perchlorates, where our DFT code's match a calculation with all the electrons."}, "notes": ["A Bader charge is not an oxidation state: in a salt it's usually smaller, and in an alloy it also counts how the atoms share the space.", "Our own script averages the atoms' charges, and gives any maximum of the density on a bond between two like atoms of a non-metal or metalloid to those atoms.", "The values leave out spin–orbit coupling.", "The remaining notes are on the crystal's structure and ground state.", "The gap in r²SCAN+rVV10 is typically 20 to 30% too narrow, by our tests.", "With spin–orbit coupling a gap in r²SCAN+rVV10 is usually too narrow, so it needn't be nearer the real one than the gap without."], "structure": {"cell": {"a": 7.814, "b": 4.51, "c": 8.315, "beta": 108.24}, "sites": [["Rb", "1a", 0, 0, 0], ["Rb", "1e", 0.5, 0.5, 0], ["La", "1f", 0, 0.5, 0.5], ["Ac", "1g", 0.5, 0, 0.5], ["Se", "2m", 0.2288, 0, 0.706], ["Se", "2n", 0.2567, 0.5, 0.2904]], "relaxed_in": "r²SCAN+rVV10", "starting_structure": "a calculated one from the Alexandria database"}, "values": {"mean_charges_e": {"Rb": 0.79, "La": 1.87, "Ac": 2.0, "Se": -1.36}, "mean_basin_volumes_Å3": {"Rb": 29.5, "La": 22.8, "Ac": 26.1, "Se": 42.6}}, "ground_state": {"method": "r²SCAN+rVV10", "program": "our DFT code", "energy_above_hull_meV_per_atom": 3, "magnetic_order": "none"}, "run_times": {"this_property": ["Our DFT code, r²SCAN+rVV10 single point with Bader charges (8 atoms, 140 k-points): 56 s on 4 vCPUs (Intel Xeon)."]}}